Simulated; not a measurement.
{"formula": "ZrHg3", "space_group": "Pm-3m", "property": "Bader charges", "method": {"name": "r²SCAN, with Bader's analysis of the density", "program": "our DFT code", "known_error": "In our tests on over 100 crystals, our DFT code's and VASP's mean charges of an element differed by 0.01 e in the median, and by about 0.3 e at most, in perchlorates, where our DFT code's match a calculation with all the electrons."}, "notes": ["A Bader charge is not an oxidation state: in a salt it's usually smaller, and in an alloy it also counts how the atoms share the space.", "Our own script averages the atoms' charges, and gives any maximum of the density on a bond between two like atoms of a non-metal or metalloid to those atoms.", "Electrons between the atoms, as in an electride, count as an atom's unless the density has a maximum there.", "The values leave out spin–orbit coupling."], "caution": "The crystal's structure or ground state is in some doubt; see the notes after the results.", "structure": {"cell": {"a": 4.409}, "sites": [["Zr", "1a", 0, 0, 0], ["Hg", "3c", 0, 0.5, 0.5]], "relaxed_in": "r²SCAN", "starting_structure": "a measured one from the Crystallography Open Database"}, "values": {"mean_charges_e": {"Zr": 1.55, "Hg": -0.52}, "mean_basin_volumes_Å3": {"Zr": 15.9, "Hg": 23.3}}, "ground_state": {"method": "r²SCAN", "program": "our DFT code", "energy_above_hull_meV_per_atom": 6, "magnetic_order": "none"}, "notes_on_the_results": {"notes": ["The remaining notes are on the crystal's structure and ground state.", "Learned potentials relaxed some other structures of this formula and put them higher, and DFT didn't calculate them, so one may still be lower."]}, "run_times": {"this_property": ["Our DFT code, r²SCAN single point with Bader charges (4 atoms, 2,662 k-points): 6 s on 4 vCPUs (AMD EPYC)."]}}